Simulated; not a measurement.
{"material": "amorphous Tb₀.₉Hf₀.₁O₁.₅₅ on Ga₂AsP", "family": "amorphous insulators on silicon, germanium and other cubic channels", "design": {"channel": "Ga2AsP", "host": "Tb", "guest": "Hf", "share": 0.1, "nitrogen": 0}, "what": "one periodic stack of amorphous Tb₀.₉Hf₀.₁O₁.₅₅ and Ga₂AsP(001), with two interfaces", "formula": "Ga48Hf5Tb42As20O85P20", "method": "A stack is periodic, with two abrupt interfaces on Ga₂AsP(001), and has no native oxide, interlayer, hydrogen or fixed charge. Both of the channel's faces end in Ga. The insulator has just enough extra anions to take the electrons of the faces' cut bonds. The channel is an unstrained, ordered cell of eight atoms, and not a random alloy. The insulator was melted and quenched between the faces by the learned potential PET-MAD, with every mass set to 25 u, under restraints that keep the channel whole, its back bonds free of anions, the anions apart and the film unpolarised. Then r²SCAN relaxed it for up to about eight steps at one k-point, with the channel's inner planes held, and lined up the two sides by the potentials at their atoms. The insulator's edges are medians over 6 cells of the glass alone, which PET-MAD quenched and r²SCAN relaxed. They are from PBE0 with 1/ε∞ of exact exchange, in one snapshot of PET-MAD's zero-point and 300 K vibrations. The channel's edges are HSE06's at r²SCAN's lattice, with the valence edge raised as spin–orbit coupling raises r²SCAN's. The code is our DFT code, but for the channel's lattice and spin–orbit shift and the glass's ε∞, which are VASP's.", "check_against_measurements": {"summary": "This method failed its check, against internal photoemission from one group on 12 channels and photoemission from seven groups on silicon. Between channels, a change in the insulator's conduction edge over the channel's valence edge was 0.68 eV off (root mean square), where 0.5 was allowed and predicting no change gives 0.70. A change of insulator was 0.69 eV off for electrons, against 0.64, and 0.87 for holes, against 0.92. Without silica, both were about twice as far off as predicting no change. Against internal photoemission, the conduction edges of insulators other than silica lay 0.5 eV too low on silicon, on average, and 0.5 eV too high on germanium. Barriers for holes were 0.7 eV too high on average, and Al₂O₃'s and HfO₂'s on silicon 0.9 to 2.3 eV too high. Nine of the alloy channels weren't compared, SiGe among them. The channel's gap, which the barrier for electrons subtracts, is unchecked, as are the density, the permittivity and the bonds.", "properties": {}}, "known_limit": "Where our DFT code holds a lanthanide's 4f shell in the core, it uses pslibrary's PAW files with an added f projector. That projector was set by agreement with VASP, so a repeat in VASP isn't wholly independent.", "caveats": ["The potential feels no long-range field, and it sets where the ions near the interface end up, and so the interface's dipole. Melting eight pairs again in r²SCAN moved their mean barriers by up to 0.7 eV, and the standard errors leave that out.", "A stack has a gap if r²SCAN gives it over 0.3 eV at its one k-point. The others are averaged in, and the mean is unsound if they are the majority.", "The learned potential treated Tb as Y. DFT has Tb with its 4f shell in the core, so the edges leave out any 4f levels.", "By our own rule, a cell is partly crystallised if its cations' strongest Bragg peak is over half a perfect crystal's. Glassy ones have 0.15 to 0.4 of it, and some lie between.", "The hybrid's gaps of these glasses can miss those of real films by about 2 eV either way. Silica's is 9.9 eV against a measured 8.9 (Afanas'ev and Stesmans, 2000)."], "this_stack": {"electron_barrier_ev": 1.895, "hole_barrier_ev": 1.997, "r2scan_gap_at_one_k_point_ev": 1.947}, "mean_of_all_stacks": {"electron_barrier_ev": 1.497, "hole_barrier_ev": 2.395, "percent_with_a_gap": 100.0}, "partly_crystallised": false, "strongest_bragg_peak_of_the_cations": 0.29, "mean_atom_of_the_channel_faces": {"bonds_to_insulator_anions": 1.938, "bonds_to_insulator_cations": 0.0, "bonds_along_the_face": 0.0, "share_with_under_four_bonds": 0.062}, "largest_force_left_ev_angstrom": 0.198, "quench_ps": 13.8, "structure_from_learned_potential": {"lattice_angstrom": [[11.115, 0.0, 0.0], [0.0, 11.115, 0.0], [0.0, 0.0, 32.83]], "sites_fractional": [["Ga", 0.9869, 0.979, 0.4307], ["Ga", 0.2673, 0.2876, 0.4238], ["Ga", 0.0257, 0.5221, 0.4311], ["Ga", 0.2394, 0.7363, 0.4312], ["Ga", 0.5189, 0.0359, 0.427], ["Ga", 0.7386, 0.2445, 0.4178], ["Ga", 0.5159, 0.4685, 0.4176], ["Ga", 0.7474, 0.7988, 0.4249], ["P", 0.1249, 0.3892, 0.3819], ["As", 0.3632, 0.1255, 0.3856], ["P", 0.12, 0.8642, 0.3867], ["As", 0.3872, 0.6277, 0.3862], ["P", 0.6345, 0.3674, 0.3718], ["As", 0.8859, 0.1206, 0.3811], ["P", 0.6213, 0.8974, 0.3794], ["As", 0.8724, 0.6353, 0.3886], ["Ga", 0.0075, 0.2538, 0.3392], ["Ga", 0.2396, 0.9941, 0.3415], ["Ga", 0.0018, 0.7477, 0.3406], ["Ga", 0.2528, 0.5092, 0.3398], ["Ga", 0.4979, 0.2418, 0.3376], ["Ga", 0.7516, 0.0062, 0.3372], ["Ga", 0.5066, 0.7546, 0.3402], ["Ga", 0.7545, 0.5091, 0.3384], ["P", 0.125, 0.125, 0.2962], ["As", 0.375, 0.375, 0.2962], ["P", 0.125, 0.625, 0.2962], ["As", 0.375, 0.875, 0.2962], ["P", 0.625, 0.125, 0.2962], ["As", 0.875, 0.375, 0.2962], ["P", 0.625, 0.625, 0.2962], ["As", 0.875, 0.875, 0.2962], ["Ga", 0.0044, 0.0, 0.2539], ["Ga", 0.2456, 0.25, 0.2539], ["Ga", 0.0044, 0.5, 0.2539], ["Ga", 0.2456, 0.75, 0.2539], ["Ga", 0.5044, 0.0, 0.2539], ["Ga", 0.7456, 0.25, 0.2539], ["Ga", 0.5044, 0.5, 0.2539], ["Ga", 0.7456, 0.75, 0.2539], ["P", 0.125, 0.375, 0.2116], ["As", 0.375, 0.125, 0.2116], ["P", 0.125, 0.875, 0.2116], ["As", 0.375, 0.625, 0.2116], ["P", 0.625, 0.375, 0.2116], ["As", 0.875, 0.125, 0.2116], ["P", 0.625, 0.875, 0.2116], ["As", 0.875, 0.625, 0.2116], ["Ga", 0.0044, 0.25, 0.1693], ["Ga", 0.2456, 0.0, 0.1693], ["Ga", 0.0044, 0.75, 0.1693], ["Ga", 0.2456, 0.5, 0.1693], ["Ga", 0.5044, 0.25, 0.1693], ["Ga", 0.7456, 0.0, 0.1693], ["Ga", 0.5044, 0.75, 0.1693], ["Ga", 0.7456, 0.5, 0.1693], ["P", 0.125, 0.125, 0.127], ["As", 0.375, 0.375, 0.127], ["P", 0.125, 0.625, 0.127], ["As", 0.375, 0.875, 0.127], ["P", 0.625, 0.125, 0.127], ["As", 0.875, 0.375, 0.127], ["P", 0.625, 0.625, 0.127], ["As", 0.875, 0.875, 0.127], ["Ga", 0.9997, 0.0061, 0.0834], ["Ga", 0.2439, 0.25, 0.0821], ["Ga", 0.0103, 0.4975, 0.0838], ["Ga", 0.2415, 0.7564, 0.0842], ["Ga", 0.5024, 0.0017, 0.082], ["Ga", 0.75, 0.2426, 0.0853], ["Ga", 0.4997, 0.5044, 0.0875], ["Ga", 0.7476, 0.7514, 0.0849], ["P", 0.121, 0.3746, 0.0383], ["As", 0.3727, 0.1286, 0.036], ["P", 0.1249, 0.8916, 0.0391], ["As", 0.3689, 0.6244, 0.0459], ["P", 0.6245, 0.3724, 0.0479], ["As", 0.8647, 0.1197, 0.0376], ["P", 0.6271, 0.8711, 0.0414], ["As", 0.892, 0.6356, 0.041], ["Ga", 0.9933, 0.2483, 0.9959], ["Ga", 0.2162, 0.0353, 0.9901], ["Ga", 0.9841, 0.7943, 0.9969], ["Ga", 0.2641, 0.4885, 0.9991], ["Ga", 0.4863, 0.2875, 0.0014], ["Ga", 0.7491, 0.974, 0.9926], ["Ga", 0.5155, 0.7262, 0.0048], ["Ga", 0.7238, 0.5286, 0.0183], ["O", 0.2677, 0.7073, 0.6331], ["O", 0.421, 0.359, 0.7945], ["O", 0.6852, 0.3018, 0.7791], ["Tb", 0.1987, 0.7193, 0.6949], ["O", 0.0952, 0.801, 0.536], ["Tb", 0.5502, 0.4862, 0.9301], ["O", 0.9213, 0.2206, 0.6307], ["O", 0.4632, 0.2503, 0.6918], ["Tb", 0.9498, 0.4102, 0.6483], ["O", 0.5708, 0.1897, 0.8682], ["Tb", 0.6471, 0.8783, 0.5908], ["O", 0.6598, 0.7214, 0.4639], ["O", 0.2629, 0.7613, 0.8751], ["O", 0.771, 0.9826, 0.5482], ["O", 0.9092, 0.2797, 0.9479], ["O", 0.0786, 0.5395, 0.6724], ["O", 0.1127, 0.1537, 0.9712], ["Tb", 0.8129, 0.1397, 0.7566], ["O", 0.8131, 0.7953, 0.611], ["Tb", 0.7836, 0.6055, 0.5943], ["Tb", 0.2262, 0.3345, 0.8279], ["Tb", 0.925, 0.865, 0.5596], ["Tb", 0.1169, 0.4556, 0.7438], ["Tb", 0.5359, 0.4034, 0.6582], ["O", 0.7689, 0.6813, 0.7292], ["O", 0.5988, 0.6603, 0.8951], ["O", 0.0418, 0.9786, 0.887], ["Tb", 0.4203, 0.1516, 0.9114], ["Hf", 0.8997, 0.9958, 0.8406], ["Tb", 0.5807, 0.3807, 0.8363], ["O", 0.8262, 0.5595, 0.6574], ["Tb", 0.7295, 0.6932, 0.8439], ["O", 0.4599, 0.7331, 0.7225], ["O", 0.9476, 0.2086, 0.5486], ["O", 0.2765, 0.537, 0.7169], ["Tb", 0.5085, 0.2212, 0.7527], ["O", 0.6332, 0.4476, 0.4584], ["O", 0.4045, 0.0828, 0.6207], ["O", 0.7543, 0.014, 0.8043], ["O", 0.8224, 0.2321, 0.4664], ["O", 0.9162, 0.4512, 0.7264], ["Tb", 0.2595, 0.7614, 0.9413], ["O", 0.0586, 0.3458, 0.8695], ["O", 0.9948, 0.7942, 0.6791], ["O", 0.6194, 0.6021, 0.9847], ["O", 0.6606, 0.0256, 0.9487], ["O", 0.6032, 0.178, 0.4463], ["Tb", 0.2953, 0.4684, 0.4943], ["Tb", 0.3435, 0.239, 0.5879], ["O", 0.2531, 0.1693, 0.8753], ["O", 0.2233, 0.5862, 0.9593], ["Tb", 0.4365, 0.6607, 0.8504], ["O", 0.7327, 0.0281, 0.6313], ["O", 0.1552, 0.6061, 0.4582], ["Tb", 0.1354, 0.7103, 0.8088], ["O", 0.2058, 0.924, 0.8013], ["O", 0.0616, 0.662, 0.7475], ["O", 0.4277, 0.3475, 0.5329], ["Tb", 0.0476, 0.1817, 0.9045], ["O", 0.3336, 0.7, 0.7939], ["O", 0.2063, 0.1159, 0.5575], ["Tb", 0.5668, 0.0988, 0.6618], ["Tb", 0.3755, 0.873, 0.7613], ["O", 0.5825, 0.505, 0.7151], ["Tb", 0.7528, 0.5733, 0.491], ["O", 0.8587, 0.8684, 0.9681], ["O", 0.8642, 0.6797, 0.5353], ["O", 0.4479, 0.9799, 0.8841], ["O", 0.1637, 0.5103, 0.8069], ["O", 0.8439, 0.9131, 0.4523], ["O", 0.4332, 0.5973, 0.5056], ["Tb", 0.7666, 0.1763, 0.5881], ["O", 0.3972, 0.4098, 0.9788], ["O", 0.8174, 0.5215, 0.8221], ["O", 0.5801, 0.5707, 0.8075], ["Tb", 0.8959, 0.4557, 0.8773], ["Tb", 0.2087, 0.5155, 0.6176], ["Hf", 0.9355, 0.8076, 0.9043], ["Tb", 0.5735, 0.0159, 0.8297], ["O", 0.4409, 0.4678, 0.8767], ["O", 0.2136, 0.5222, 0.5514], ["O", 0.532, 0.8635, 0.6447], ["O", 0.5521, 0.9631, 0.4758], ["O", 0.2411, 0.9096, 0.7155], ["O", 0.3896, 0.429, 0.6138], ["Tb", 0.4276, 0.5557, 0.7559], ["Tb", 0.0056, 0.2413, 0.4876], ["O", 0.016, 0.9931, 0.6053], ["O", 0.5546, 0.2651, 0.9506], ["O", 0.633, 0.2631, 0.6268], ["O", 0.4515, 0.049, 0.7812], ["O", 0.8769, 0.6426, 0.8964], ["Tb", 0.9097, 0.9658, 0.6606], ["Tb", 0.5865, 0.8594, 0.9128], ["O", 0.6549, 0.1035, 0.7221], ["O", 0.662, 0.4578, 0.5394], ["O", 0.7759, 0.8785, 0.8826], ["O", 0.6502, 0.1934, 0.5325], ["Tb", 0.2162, 0.941, 0.5173], ["O", 0.8641, 0.1389, 0.8768], ["Tb", 0.1248, 0.0643, 0.7538], ["O", 0.4566, 0.782, 0.9569], ["Tb", 0.2376, 0.9627, 0.8658], ["O", 0.2735, 0.9769, 0.9422], ["O", 0.9732, 0.5118, 0.5898], ["O", 0.5631, 0.8197, 0.8374], ["Hf", 0.5794, 0.3263, 0.5023], ["O", 0.1856, 0.3054, 0.4725], ["O", 0.383, 0.8799, 0.5536], ["Tb", 0.4883, 0.7842, 0.5005], ["Tb", 0.7266, 0.2063, 0.9186], ["Tb", 0.4965, 0.547, 0.5669], ["O", 0.5974, 0.5793, 0.6266], ["O", 0.0606, 0.7738, 0.9477], ["Tb", 0.7243, 0.0559, 0.4892], ["O", 0.9587, 0.0692, 0.7148], ["O", 0.1656, 0.2621, 0.7685], ["O", 0.965, 0.8071, 0.8405], ["O", 0.9847, 0.0844, 0.7986], ["Hf", 0.0605, 0.1674, 0.5922], ["Tb", 0.7451, 0.4909, 0.7594], ["Tb", 0.3534, 0.8879, 0.6181], ["O", 0.9525, 0.4787, 0.4807], ["O", 0.1631, 0.3037, 0.6151], ["Hf", 0.9258, 0.6453, 0.7022], ["O", 0.0591, 0.0463, 0.476], ["Tb", 0.0451, 0.6013, 0.5303], ["Tb", 0.6096, 0.6923, 0.6845], ["O", 0.3069, 0.8334, 0.4696], ["O", 0.6051, 0.7172, 0.5547], ["O", 0.7066, 0.3982, 0.8956], ["O", 0.4033, 0.373, 0.4445]]}, "structure_after_r2scan": {"lattice_angstrom": [[11.115, 0.0, 0.0], [0.0, 11.115, 0.0], [0.0, 0.0, 32.83]], "sites_fractional": [["Ga", 0.9809, 0.9706, 0.4273], ["Ga", 0.2599, 0.2848, 0.4231], ["Ga", 0.0074, 0.528, 0.4297], ["Ga", 0.2327, 0.7315, 0.43], ["Ga", 0.5171, 0.0314, 0.4249], ["Ga", 0.7455, 0.239, 0.4203], ["Ga", 0.5119, 0.4629, 0.4197], ["Ga", 0.7406, 0.7884, 0.4247], ["P", 0.1192, 0.3913, 0.3822], ["As", 0.3613, 0.1261, 0.3847], ["P", 0.1197, 0.8608, 0.3848], ["As", 0.3857, 0.6236, 0.3872], ["P", 0.6369, 0.3659, 0.3744], ["As", 0.8853, 0.1186, 0.38], ["P", 0.6193, 0.8935, 0.3785], ["As", 0.8666, 0.6374, 0.3852], ["Ga", 0.008, 0.2536, 0.3394], ["Ga", 0.2391, 0.994, 0.3411], ["Ga", 0.0008, 0.7463, 0.3393], ["Ga", 0.2498, 0.5072, 0.3403], ["Ga", 0.5001, 0.2434, 0.3385], ["Ga", 0.7499, 0.004, 0.3372], ["Ga", 0.505, 0.7522, 0.3402], ["Ga", 0.751, 0.5064, 0.3384], ["P", 0.125, 0.125, 0.2962], ["As", 0.375, 0.375, 0.2962], ["P", 0.125, 0.625, 0.2962], ["As", 0.375, 0.875, 0.2962], ["P", 0.625, 0.125, 0.2962], ["As", 0.875, 0.375, 0.2962], ["P", 0.625, 0.625, 0.2962], ["As", 0.875, 0.875, 0.2962], ["Ga", 0.0044, 0.0, 0.2539], ["Ga", 0.2456, 0.25, 0.2539], ["Ga", 0.0044, 0.5, 0.2539], ["Ga", 0.2456, 0.75, 0.2539], ["Ga", 0.5044, 0.0, 0.2539], ["Ga", 0.7456, 0.25, 0.2539], ["Ga", 0.5044, 0.5, 0.2539], ["Ga", 0.7456, 0.75, 0.2539], ["P", 0.125, 0.375, 0.2116], ["As", 0.375, 0.125, 0.2116], ["P", 0.125, 0.875, 0.2116], ["As", 0.375, 0.625, 0.2116], ["P", 0.625, 0.375, 0.2116], ["As", 0.875, 0.125, 0.2116], ["P", 0.625, 0.875, 0.2116], ["As", 0.875, 0.625, 0.2116], ["Ga", 0.0044, 0.25, 0.1693], ["Ga", 0.2456, 0.0, 0.1693], ["Ga", 0.0044, 0.75, 0.1693], ["Ga", 0.2456, 0.5, 0.1693], ["Ga", 0.5044, 0.25, 0.1693], ["Ga", 0.7456, 0.0, 0.1693], ["Ga", 0.5044, 0.75, 0.1693], ["Ga", 0.7456, 0.5, 0.1693], ["P", 0.125, 0.125, 0.127], ["As", 0.375, 0.375, 0.127], ["P", 0.125, 0.625, 0.127], ["As", 0.375, 0.875, 0.127], ["P", 0.625, 0.125, 0.127], ["As", 0.875, 0.375, 0.127], ["P", 0.625, 0.625, 0.127], ["As", 0.875, 0.875, 0.127], ["Ga", 0.0003, 0.0056, 0.0828], ["Ga", 0.2444, 0.2478, 0.0823], ["Ga", 0.0126, 0.4948, 0.0838], ["Ga", 0.2427, 0.7539, 0.0841], ["Ga", 0.504, 0.9991, 0.0826], ["Ga", 0.7521, 0.24, 0.0851], ["Ga", 0.5005, 0.5033, 0.0871], ["Ga", 0.7481, 0.7491, 0.0852], ["P", 0.1226, 0.3698, 0.0376], ["As", 0.3729, 0.1224, 0.0376], ["P", 0.1256, 0.8869, 0.0397], ["As", 0.3667, 0.6195, 0.0445], ["P", 0.6251, 0.3684, 0.0483], ["As", 0.8638, 0.1164, 0.0355], ["P", 0.6247, 0.8645, 0.0415], ["As", 0.8937, 0.6334, 0.0419], ["Ga", 1.0, 0.2414, 0.9939], ["Ga", 0.2214, 0.0247, 0.9913], ["Ga", 0.9846, 0.7894, 0.9973], ["Ga", 0.2676, 0.4784, 0.9972], ["Ga", 0.4894, 0.2758, 0.0026], ["Ga", 0.7492, 0.9606, 0.9929], ["Ga", 0.5178, 0.7165, 0.0039], ["Ga", 0.7283, 0.5232, 0.0193], ["O", 0.2438, 0.7001, 0.6329], ["O", 0.4366, 0.3285, 0.7975], ["O", 0.6939, 0.2689, 0.7817], ["Tb", 0.2435, 0.6811, 0.6977], ["O", 0.0796, 0.8107, 0.5387], ["Tb", 0.5571, 0.4661, 0.9333], ["O", 0.8711, 0.2341, 0.6322], ["O", 0.4476, 0.2289, 0.6984], ["Tb", 0.9332, 0.4053, 0.6593], ["O", 0.586, 0.1632, 0.8711], ["Tb", 0.6146, 0.876, 0.588], ["O", 0.6495, 0.7145, 0.464], ["O", 0.2661, 0.7409, 0.875], ["O", 0.7472, 0.9387, 0.5416], ["O", 0.9245, 0.2745, 0.9438], ["O", 0.0736, 0.5413, 0.6798], ["O", 0.1165, 0.14, 0.9712], ["Tb", 0.8307, 0.13, 0.7569], ["O", 0.7784, 0.8031, 0.6173], ["Tb", 0.7738, 0.6111, 0.6035], ["Tb", 0.2411, 0.3057, 0.8271], ["Tb", 0.9054, 0.8667, 0.5678], ["Tb", 0.1316, 0.4216, 0.7408], ["Tb", 0.4669, 0.4015, 0.667], ["O", 0.7867, 0.6484, 0.7471], ["O", 0.6204, 0.6341, 0.8953], ["O", 0.0558, 0.956, 0.886], ["Tb", 0.4305, 0.1174, 0.9158], ["Hf", 0.9123, 0.9741, 0.8391], ["Tb", 0.6027, 0.3605, 0.8406], ["O", 0.8169, 0.5687, 0.6706], ["Tb", 0.7437, 0.6644, 0.8416], ["O", 0.4496, 0.6958, 0.7199], ["O", 0.9027, 0.1955, 0.5513], ["O", 0.3057, 0.4825, 0.7107], ["Tb", 0.5231, 0.1967, 0.7555], ["O", 0.621, 0.4426, 0.4626], ["O", 0.3462, 0.087, 0.6221], ["O", 0.7686, 0.994, 0.8025], ["O", 0.8349, 0.2123, 0.467], ["O", 0.9258, 0.3901, 0.73], ["Tb", 0.2637, 0.7453, 0.9415], ["O", 0.0705, 0.3241, 0.8666], ["O", 0.9178, 0.8196, 0.6905], ["O", 0.626, 0.5967, 0.9852], ["O", 0.6591, 0.005, 0.9481], ["O", 0.6028, 0.1727, 0.444], ["Tb", 0.278, 0.4646, 0.4944], ["Tb", 0.3028, 0.2456, 0.588], ["O", 0.2667, 0.1462, 0.8756], ["O", 0.2281, 0.5641, 0.954], ["Tb", 0.4511, 0.6415, 0.8539], ["O", 0.6879, 0.0503, 0.618], ["O", 0.1419, 0.6063, 0.4567], ["Tb", 0.1535, 0.6929, 0.8106], ["O", 0.2206, 0.8962, 0.7995], ["O", 0.0859, 0.6592, 0.7478], ["O", 0.4036, 0.3383, 0.533], ["Tb", 0.0615, 0.1603, 0.9035], ["O", 0.3512, 0.6813, 0.7956], ["O", 0.1501, 0.1351, 0.5527], ["Tb", 0.5275, 0.0949, 0.6563], ["Tb", 0.3865, 0.8513, 0.7607], ["O", 0.587, 0.473, 0.7215], ["Tb", 0.7277, 0.5735, 0.5006], ["O", 0.8589, 0.8569, 0.9679], ["O", 0.8528, 0.6771, 0.5443], ["O", 0.4575, 0.9504, 0.8837], ["O", 0.2036, 0.4849, 0.7992], ["O", 0.8399, 0.9048, 0.4488], ["O", 0.4205, 0.5869, 0.5109], ["Tb", 0.7131, 0.2231, 0.5865], ["O", 0.4031, 0.3987, 0.9796], ["O", 0.8076, 0.4705, 0.8281], ["O", 0.584, 0.5478, 0.8096], ["Tb", 0.9059, 0.4254, 0.8849], ["Tb", 0.162, 0.5187, 0.6141], ["Hf", 0.9484, 0.7881, 0.9026], ["Tb", 0.5917, 0.9929, 0.8316], ["O", 0.4544, 0.4501, 0.8782], ["O", 0.1698, 0.5025, 0.5471], ["O", 0.497, 0.8892, 0.6426], ["O", 0.5403, 0.9542, 0.4731], ["O", 0.2543, 0.8845, 0.7132], ["O", 0.3456, 0.4327, 0.6135], ["Tb", 0.4263, 0.5176, 0.7645], ["Tb", 0.0167, 0.2037, 0.4956], ["O", 0.9809, 0.0012, 0.6134], ["O", 0.5586, 0.2438, 0.9528], ["O", 0.5479, 0.2709, 0.6215], ["O", 0.4748, 0.0205, 0.7806], ["O", 0.8971, 0.6209, 0.8933], ["Tb", 0.8456, 0.9943, 0.6653], ["Tb", 0.6038, 0.8327, 0.9128], ["O", 0.6923, 0.0848, 0.7103], ["O", 0.6453, 0.4202, 0.5434], ["O", 0.7913, 0.8586, 0.8815], ["O", 0.6216, 0.1743, 0.5287], ["Tb", 0.2059, 0.9378, 0.5165], ["O", 0.8762, 0.1167, 0.8765], ["Tb", 0.132, 0.0431, 0.748], ["O", 0.4627, 0.7566, 0.9534], ["Tb", 0.2506, 0.9428, 0.8637], ["O", 0.2884, 0.9676, 0.9444], ["O", 0.9553, 0.5177, 0.6009], ["O", 0.5815, 0.7956, 0.839], ["Hf", 0.5523, 0.3117, 0.5001], ["O", 0.1735, 0.2981, 0.4709], ["O", 0.3799, 0.8784, 0.555], ["Tb", 0.4776, 0.7748, 0.5016], ["Tb", 0.7341, 0.1815, 0.9203], ["Tb", 0.4885, 0.52, 0.5715], ["O", 0.5844, 0.5576, 0.6348], ["O", 0.0652, 0.7626, 0.9495], ["Tb", 0.7185, 0.0435, 0.4886], ["O", 0.9694, 0.0772, 0.7117], ["O", 0.1813, 0.2358, 0.7668], ["O", 0.9793, 0.7874, 0.8387], ["O", 1.0, 0.0582, 0.7963], ["Hf", 0.013, 0.1706, 0.5971], ["Tb", 0.7613, 0.4529, 0.7622], ["Tb", 0.3199, 0.8887, 0.6197], ["O", 0.9184, 0.5174, 0.4775], ["O", 0.1193, 0.3053, 0.6207], ["Hf", 0.9333, 0.6616, 0.7107], ["O", 0.0629, 0.024, 0.4733], ["Tb", 0.0288, 0.6188, 0.5243], ["Tb", 0.6283, 0.6477, 0.6942], ["O", 0.2949, 0.8195, 0.4719], ["O", 0.6016, 0.6884, 0.5567], ["O", 0.7121, 0.374, 0.9012], ["O", 0.3989, 0.3633, 0.446]]}, "definitions": "The barrier for holes is the channel's valence edge less the insulator's, and that for electrons is the insulator's conduction edge less the channel's. By our own rule, the glass's valence edge passes over one filled level for every 20 anions, which in oxides usually puts it 0.2 to 0.7 eV under the highest, and with nitrogen can put it further. Its conduction edge passes over up to as many empty levels that are spread over fewer than ten atoms.", "run_times": ["r²SCAN and HSE06 on the channel's crystal in our DFT code (8 atoms): 49 s on 16 vCPUs (AMD EPYC).", "melt, quench and vibrations of the glass with PET-MAD, 6 runs (97 atoms): 772 to 885 s each on 4 vCPUs (Intel Xeon).", "r²SCAN relaxation of the glass in our DFT code, 6 runs (97 atoms): 144 to 736 s each on 16 vCPUs (AMD EPYC, Intel Xeon).", "levels of the glass in our DFT code, once with HSE06 and twice with dielectric-dependent PBE0, 6 runs (97 atoms): 218 to 543 s each on 16 vCPUs (AMD EPYC, Intel Xeon).", "melt and quench of the insulator on the channel with PET-MAD, 10 runs (220 atoms): 652 to 1,135 s each on 16 vCPUs (AMD EPYC, Intel Xeon).", "r²SCAN relaxation of the stack in our DFT code, 10 runs (220 atoms): 231 to 627 s each on 16 vCPUs (AMD EPYC, Intel Xeon)."]}